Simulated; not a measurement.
{"formula": "BeCdSn2As4", "space_group": "I-42m", "property": "surface energy and band edges", "of": {"face": "(1 1 0)", "terminations": ["BeCdAs2, with As at 1.86 Å beneath it as cut", "As, with 2 Sn at 0.21 Å beneath it as cut"]}, "method": {"name": "r²SCAN+rVV10 on a slab, with HSE06 for the band edges that are marked so", "program": "dft", "known_error": "We haven't tested such a face's values against measurement."}, "notes": ["The surface stress is rough: in our test on one face of a metal, it went from 0.8 to 1.9 N/m with the mesh and the thickness.", "The cut breaks 4.2 Sn–As (2.62 Å), 2.1 Be–As (2.26 Å) and 2.1 Cd–As (2.62 Å) bonds per nm², for the two new faces together.", "The slab's two sides differ, so its energy and stress are their means, and any pair of numbers is in the order of the terminations.", "The slab is bare and stoichiometric. A learned potential (PET-OMat) chose its cut and starting positions, from which r²SCAN+rVV10 relaxed it, with its middle held. A reconstruction may have been missed.", "The remaining notes are on the crystal's structure and ground state.", "With spin–orbit coupling a gap in r²SCAN+rVV10 is usually too narrow, so it needn't be nearer the real one than the gap without."], "caution": "Some of these results are doubtful; see the notes after them.", "values": {"mean_surface_energy_J_per_m2": 0.95, "ionisation_energy_eV": null, "electron_affinity_eV": null, "mean_tensile_surface_stress_averaged_over_directions_N_per_m": 0.6, "outer_atoms_move_out_from_slab_middle_A": [{"As": 0.13, "Be": -0.49, "Cd": -0.32}, {"As": 0.28}]}, "structure": {"cell": {"a": 5.879, "c": 11.437}, "sites": [["Be", "2a", 0, 0, 0], ["Cd", "2b", 0, 0, 0.5], ["Sn", "4d", 0, 0.5, 0.25], ["As", "8i", 0.2242, 0.2242, 0.1113]], "relaxed_in": "r²SCAN+rVV10", "starting_structure": "a calculated one from the Alexandria database", "slab": {"atoms": 40, "thickness_A": 20.8, "surface_cell": {"a": 7.07, "b": 7.07, "gamma": 108.0}}}, "ground_state": {"method": "r²SCAN+rVV10", "program": "dft", "energy_above_hull_meV_per_atom": 10, "magnetic_order": "none"}, "notes_on_the_results": {"notes": ["Once relaxed, the slab seems to have an electric field inside, which tilts its levels from one face to the other. So its levels are unreliable, and aren't given as values.", "The slab has no gap, because its faces have states of their own or charge passes between them. Moments or a larger reconstruction could open a gap and lower the energy.", "The values leave out spin–orbit coupling, which takes the crystal's gap from 0.33 to 0.23 eV, and can move both band edges.", "Another cut of this face gives 0.98 J/m², as the mean of its two sides.", "The remaining notes are on the crystal's structure and ground state.", "In r²SCAN+rVV10, a gap as narrow as this crystal's is often half the real one, or less."]}, "run_times": {"this_property": ["The learned potential PET-OMat, first guess at the structure, which DFT may not use (8 atoms): 9 s on 4 vCPUs (Intel Xeon).", "The learned potential PET-OMat, screening and relaxations of candidate slabs, 4 runs (at most 128 atoms): from 47 s (1 face) to 5.8 min (13 faces) on 16 vCPUs, summing to 8.8 min.", "r²SCAN+rVV10 single point, 36 runs: from 15 s (48 atoms, 4 k-points, cell with vacuum) to 7.8 min (128 atoms, 21 k-points, cell with vacuum) on 16 vCPUs (AMD EPYC), summing to 63 min.", "r²SCAN+rVV10 single point, 5 runs: from 18 s (8 atoms, 144 k-points) to 59 s (16 atoms, 120 k-points) on 4 vCPUs (AMD EPYC), summing to 3.0 min.", "r²SCAN+rVV10 single point, 3 runs: from 24 s (8 atoms, 150 k-points) to 59 s (8 atoms, 1,372 k-points) on 4 vCPUs, summing to 1.8 min.", "r²SCAN+rVV10 relaxation in a fixed cell, 11 runs (cell with vacuum): from 28 s (24 atoms, 16 k-points, 6 steps) to 6.2 min (80 atoms, 18 k-points, 7 steps) on 16 vCPUs (AMD EPYC), summing to 27 min.", "r²SCAN+rVV10 single point with band energies (64 atoms, 16 k-points, bands at 16 k-points, cell with vacuum): 2.3 min on 16 vCPUs (AMD EPYC).", "r²SCAN+rVV10 single point with band energies, 2 runs (8 atoms, bands at 1 k-point): 7 s (75 k-points) and 9 s (5×5×5 k-mesh) on 4 vCPUs (AMD EPYC).", "HSE06 single point with band energies (8 atoms, 75 k-points, bands at 1 k-point): 32 s on 16 vCPUs (AMD EPYC).", "HSE06 single point, 4 runs (cell with vacuum): from 57 s (24 atoms, 9 k-points) to 5.3 min (48 atoms, 6 k-points) on 16 vCPUs (AMD EPYC), summing to 13 min.", "Together these used 31 vCPU-hours.", "These runs were for 8 cuts of its faces together."]}}